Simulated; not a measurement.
{"formula": "BaMn2PN", "space_group": "Cmcm", "property": "effective masses", "method": {"name": "r²SCAN without spin–orbit coupling or phonons, as the bare bands' conductivity masses, averaged over each edge's carriers at 300 K", "program": "The DFT code and BoltzTraP2 26.3.1", "known_error": "We have no test on magnets, whose masses depend strongly on the functional."}, "notes": ["A carrier's mass is the harmonic mean over directions.", "The distance to the next band is the least at one k-point, among the states within 0.1 eV of the edge.", "The moments are held in their order, which a real crystal may have lost at 300 K. Another order, even of nearly the same energy, can halve or double a heavy mass.", "Coordinates of k are in the reciprocal axes of the conventional cell.", "The remaining notes are on the crystal's structure and ground state.", "r²SCAN can choose the wrong magnetic order, or give one to a crystal that really has none."], "caution": "Some of these results are doubtful; see the notes after them.", "structure": {"cell": {"a": 5.493, "b": 12.582, "c": 5.423}, "sites": [["Ba", "4c", 0, 0.2471, 0.25], ["Mn", "8e", 0.2676, 0, 0], ["P", "4c", 0, 0.8856, 0.25], ["N", "4c", 0, 0.5633, 0.25]], "relaxed_in": "r²SCAN", "starting_structure": "a calculated one from the Alexandria database"}, "values": {"electron_mass_mₑ": 0.87, "electron_masses_by_direction_mₑ": {"along c": 0.55, "along a": 0.75, "along b": 3.6}, "electron_density_of_states_mass_mₑ": 1.4, "effective_density_of_conduction_states_at_300_K_per_cm3": 4.1e+19, "conduction_bottom_at": "near k = (0, 0.78, 0)", "distance_to_the_next_conduction_band_of_its_spin_eV": 0.46, "hole_mass_mₑ": 1.5, "hole_masses_by_direction_mₑ": {"along c": 1.2, "along a": 1.2, "along b": 2.7}, "hole_density_of_states_mass_mₑ": 3.7, "effective_density_of_valence_states_at_300_K_per_cm3": 1.8e+20, "valence_top_at": "near k = (0, 0.78, 0)", "distance_to_the_next_valence_band_of_its_spin_eV": 0.0}, "ground_state": {"method": "r²SCAN", "program": "dft", "energy_above_hull_meV_per_atom": 24, "magnetic_order": "antiferromagnetic"}, "notes_on_the_results": {"notes": ["HSE06 puts the valence top near k = (0.33, 0, 0), so the holes' masses may differ from these.", "The gap of these bands, 0.35 eV, is well under HSE06's, 1.10, but HSE06 can overstate the gaps of such compounds, so either may be the nearer.", "The real crystal may be a metal, without these band edges.", "The remaining notes are on the crystal's structure and ground state.", "Without a U, the gap in r²SCAN of a compound with moments on an open d shell can be several times too narrow."]}, "run_times": {"this_property": ["r²SCAN single point with band energies, 6 runs (10 atoms, 200 k-points, spin-polarised): from 15 s (bands at 62 k-points) to 38 s (bands at 320 k-points) on 16 vCPUs (AMD EPYC), summing to 2.6 min.", "r²SCAN single point with band energies (10 atoms, 200 k-points, bands at 2 k-points, spin-polarised): 26 s on 4 vCPUs (AMD EPYC).", "BoltzTraP2, band interpolation and Boltzmann transport (10 atoms, 8 bands, 804 irreducible k-points): 26 s on 4 vCPUs (Intel Xeon).", "Together these used 45 vCPU-minutes."]}}